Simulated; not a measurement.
{"formula": "Ca6MoO8", "space_group": "I4/mmm", "property": "surface energy and band edges", "of": {"face": "(1 0 1)", "termination": "half a plane of Ca, with O at 1.37 Å beneath it as cut"}, "method": {"name": "r²SCAN+U (U = 2.7 eV on Mo) on a slab", "program": "dft", "known_error": "Magnets with a gap are untested, and on ten faces of other crystals ionisation energies were on average 0.8 eV too low in r²SCAN and 0.4 eV off in HSE06, and up to 1.7 and 1.1 too low. No slab in those tests had a U."}, "notes": ["Those differ slightly, which adds to the error of any difference between the runs, and can by itself fail a check.", "The slab was started in the crystal's magnetic order, and no other was tried at the face.", "The band edges are the crystal's own, and leave out the face's states in the gap.", "The moments are sizes, for each element's outermost atoms, however deep those lie. Each is within a sphere whose radius is about 0.4 of its atom's shortest bond, so a change in that bond at the face changes the value by that alone.", "The cut leaves half of one plane on each side, and a face that ends in a whole plane can have very different values.", "The cut breaks 23.2 Ca–O (2.36 to 2.40 Å) bonds per nm², for the two new faces together.", "The slab is bare and stoichiometric. A learned potential (PET-OMat) chose its cut and starting positions, from which r²SCAN+U relaxed it, with its middle held. A reconstruction may have been missed.", "The remaining notes are on the crystal's structure and ground state.", "The gap in r²SCAN+U may be too narrow, but a U on Mo or W can also open a gap in a crystal that is really a metal.", "r²SCAN+U can choose the wrong magnetic order, or give one to a crystal that really has none.", "With a U, an order of the d orbitals can distort a crystal far more than it really does."], "caution": "Some of these results are doubtful; see the notes after them.", "structure": {"cell": {"a": 6.682, "c": 9.524}, "sites": [["Ca", "4c", 0, 0.5, 0], ["Ca", "8f", 0.25, 0.25, 0.25], ["Mo", "2a", 0, 0, 0], ["O", "4d", 0, 0.5, 0.25], ["O", "4e", 0, 0, 0.225], ["O", "8h", 0.2166, 0.2166, 0]], "relaxed_in": "r²SCAN+U (U = 2.7 eV on Mo)", "starting_structure": "a calculated one from the Alexandria database", "slab": {"atoms": 90, "thickness_A": 16.4, "surface_cell": {"a": 6.68, "b": 11.63, "gamma": 90.0}}}, "values": {"surface_energy_J_per_m2": 1.42, "ionisation_energy_eV": 3.42, "electron_affinity_eV": 1.82, "gap_at_face_eV": 0.52, "filled_surface_states_above_valence_top_eV": 0.79, "empty_surface_states_below_conduction_bottom_eV": 0.29, "tensile_surface_stress_averaged_over_directions_N_per_m": -0.2, "outer_atoms_move_out_from_slab_middle_A": {"Ca": -0.21}, "moment_within_spheres_of_topmost_atoms_μB": {"Mo": {"least": 0.46, "greatest": 1.09}}, "their_moment_within_spheres_in_the_crystal_μB": {"Mo": 1.12}}, "ground_state": {"method": "r²SCAN+U", "program": "dft", "energy_above_hull_meV_per_atom": 9, "magnetic_order": "antiferromagnetic"}, "notes_on_the_results": {"notes": ["A calculation of the band edges in HSE06 failed.", "In the slab's middle, the orbitals that have a U started from the crystal's own filling. Near its faces they went on from a thinner slab's, which had started from that too. The free atoms were slightly shaken. Some or all of the outer Mo ions ended in another filling than the crystal's. The outer ions' other fillings weren't searched, and one may lie lower.", "The remaining notes are on the crystal's structure and ground state.", "The crystal's structure is within 0.1 Å of space group Fm-3m.", "The crystal's relaxation began in space group Fm-3m with 15 atoms in the primitive cell, and didn't keep that symmetry."]}, "run_times": {"this_property": ["The learned potential PET-OMat, first guess at the structure, which DFT may not use (30 atoms): 11 s on 4 vCPUs (AMD EPYC).", "The learned potential PET-OMat, screening and relaxations of candidate slabs, 4 runs: from 61 s (at most 96 atoms, 1 face) to 4.3 min (at most 200 atoms, 7 faces) on 16 vCPUs (AMD EPYC), summing to 8.3 min.", "r²SCAN+U single point, 13 runs (spin-polarised): from 17 s (30 atoms, 54 k-points) to 8.0 min (150 atoms, 9 k-points, cell with vacuum) on 16 vCPUs, summing to 33 min.", "r²SCAN+U single point, 2 runs (30 atoms, spin-polarised): 23 s (3×3×3 k-mesh) and 28 s (30 k-points) on 4 vCPUs (AMD EPYC).", "r²SCAN+U relaxation in a fixed cell, 10 runs (spin-polarised): from 54 s (30 atoms, 30 k-points, 6 steps) to 8.9 min (90 atoms, 4 k-points, cell with vacuum, 10 steps) on 16 vCPUs, summing to 43 min.", "r²SCAN+U single point with band energies, 3 runs (spin-polarised, cell with vacuum): from 5.4 min (90 atoms, 9 k-points, bands at 20 k-points) to 13 min (150 atoms, 9 k-points, bands at 14 k-points) on 16 vCPUs (AMD EPYC), summing to 26 min.", "r²SCAN+U single point with band energies (30 atoms, 3×3×3 k-mesh, bands at 1 k-point, spin-polarised): 25 s on 4 vCPUs (AMD EPYC).", "HSE06 single point with band energies (30 atoms, 3×3×3 k-mesh, bands at 3 k-points, spin-polarised): 76 s on 16 vCPUs (AMD EPYC).", "PBEsol+U single point, 2 runs (30 atoms, 8 k-points, spin-polarised): 12 s each on 4 vCPUs (AMD EPYC).", "PBEsol+U search for the lowest filling of the orbitals (30 atoms, 8 k-points, spin-polarised, light settings): 68 s on 4 vCPUs (AMD EPYC).", "HSE06 single point with band energies (30 atoms, 3×3×3 k-mesh, bands at 3 k-points, spin-polarised): 3.5 min on 32 vCPUs (AMD EPYC).", "HSE06 single point (60 atoms, 4 k-points, spin-polarised, cell with vacuum): 46 min on 16 vCPUs (AMD EPYC).", "HSE06 single point (90 atoms, 4 k-points, spin-polarised, cell with vacuum): 1.9 h on 32 vCPUs (AMD EPYC).", "HSE06 single point, unfinished (60 atoms, 6 k-points, spin-polarised, cell with vacuum): 10 h on 16 vCPUs (AMD EPYC).", "Together these used 264 vCPU-hours.", "These runs were for 3 cuts of its faces together."]}}